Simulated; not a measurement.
{"formula": "Ti9GaAl2", "space_group": "P4/mmm", "property": "Bader charges", "method": {"name": "r²SCAN, with Bader's analysis of the density", "program": "our DFT code", "known_error": "In our tests on over 100 crystals, our DFT code's and VASP's mean charges of an element differed by 0.01 e in the median, and by about 0.3 e at most, in perchlorates, where our DFT code's match a calculation with all the electrons."}, "notes": ["Sites are numbered by element in the order of the structure's list, and are given only where an element's atoms differ by 0.05 e or more.", "A Bader charge is not an oxidation state: in a salt it's usually smaller, and in an alloy it also counts how the atoms share the space.", "Our own script averages the atoms' charges, and gives any maximum of the density on a bond between two like atoms of a non-metal or metalloid to those atoms.", "Electrons between the atoms, as in an electride, count as an atom's unless the density has a maximum there."], "caution": "The crystal's structure or ground state is in some doubt; see the notes after the results.", "values": {"mean_charges_e": {"Ti": 0.49, "Ga": -1.68, "Al": -1.36}, "charges_of_unlike_sites_e": {"Ti1": 0.52, "Ti2": 0.45, "Ti3": 0.48, "Ti4": 0.5}, "mean_basin_volumes_Å3": {"Ti": 14.4, "Ga": 23.0, "Al": 22.3}}, "structure": {"cell": {"a": 4.039, "c": 12.081}, "sites": [["Ti", "1a", 0, 0, 0], ["Ti", "2e", 0, 0.5, 0.5], ["Ti", "2g", 0, 0, 0.3316], ["Ti", "4i", 0, 0.5, 0.1652], ["Ga", "1c", 0.5, 0.5, 0], ["Al", "2h", 0.5, 0.5, 0.3328]], "relaxed_in": "r²SCAN", "starting_structure": "a calculated one from the Alexandria database"}, "ground_state": {"method": "r²SCAN", "program": "our DFT code", "energy_above_hull_meV_per_atom": 24, "magnetic_order": "antiferromagnetic", "kind_of_order_is_decided_in_this_method": false}, "notes_on_the_results": {"notes": ["The remaining notes are on the crystal's structure and ground state.", "The magnetic order is undecided, since the lowest states are too close to rank with confidence. DFT often gives a metal weak moments that the real one lacks, so this one's may not be real."]}, "run_times": {"this_property": ["Our DFT code, r²SCAN single point with Bader charges (12 atoms, 432 k-points, spin-polarised): 2.2 min on 16 vCPUs (AMD EPYC)."]}}